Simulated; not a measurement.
{"material": "amorphous Ge₂₂Sb₁₄Sn₅Se₅₉", "family": "infrared chalcogenide glasses", "design": {"base": "Se", "second": "Ge", "second_percent": 22, "third": "Sn", "third_percent": 5, "fourth": "Sb", "fourth_percent": 14}, "nominal_atomic_percent": {"Ge": 22.0, "Sb": 14.0, "Se": 59.0, "Sn": 5.0}, "method": "One cell of this glass, which learned potentials quenched from the melt and DFT then relaxed. One cell's values scatter about the glass's. The melts were cooled under a load, which was chosen to bring six trial glasses near their measured densities. So fast a quench leaves more disorder than a real glass has, and the composition may really crystallise or unmix. VASP then calculated the cells in r²SCAN+rVV10 at one k-point, without spin. A cell counts as relaxed if no force is over 0.15 eV/Å. A learned potential proposes how the ions follow a strain or a field, and directions in which it slides are pinned. That can leave one cell's modulus a fifth too high. The moduli are Voigt's averages, an upper bound. Neighbours are counted within 0.4 Å of the sum of their covalent radii but not across four-membered rings, and their means are over the atoms. The mean bond length averages each kind of bond's median. The formation energy is from the elements' crystals and molecules, whose runs had their own cutoff and k-meshes, with no correction. The electrons' responses are plain r²SCAN's. The spectrum is of independent electrons on a finer mesh, with the empty bands raised by HSE06's shift. Tauc's line is fitted where α is 100,000 to 400,000 per cm. The index is at 1550 nm, from that spectrum alone. The index leaves out the defects' absorption, below the Tauc gap or under 0.25 eV in r²SCAN. A nearly gapless cell's index can be a fifth from the others'.", "check_against_measurements": {"summary": "Against measurements on chalcogenide films and glasses, this method's mean error, and its root-mean-square error in a change, were: density 3% low and 4% (32 cases, and 1 with no value); Young's modulus 14% low and 20% (32 cases); index 7% high and 11% (18 cases); dielectric constant κ 4% high and 24% (8 cases, and 2 with no value); Tauc gap 22% low and 29% (27 cases). Over amorphous materials of all sorts, they were 1% high and 2% for 50 bond lengths, and 1% high and 13% for 53 coordination numbers. Between like materials the Tauc gap did no better than predicting no change. There were too few cases to judge dielectric constant κ. No formation energy or thermal conductivity was compared.", "properties": {"density": {"bar": "met", "least_change_taken_as_resolved": "10%"}, "Young's modulus": {"bar": "missed, with an error in a change of 20%, against a bar of 13% and 44% for predicting no change", "least_change_taken_as_resolved": "22%"}, "refractive index": {"bar": "missed, with an error in a change of 11%, against a bar of 3.5% and 22% for predicting no change", "least_change_taken_as_resolved": "13%"}, "mean bond length": {"bar": "missed, with an error in a change of 2.7% among films, against a bar of 2% and 22% for predicting no change", "least_change_taken_as_resolved": "4%"}, "mean coordination number": {"bar": "missed, with an error in a change of 13% (15% among films), against a bar of 10% and 69% for predicting no change", "least_change_taken_as_resolved": "17%"}}, "failed": {"Tauc gap, between like materials": "an error in a change of 29%, against a bar of 9% and 24% for predicting no change"}}, "atoms_in_the_cell": {"Ge": 22, "Sb": 14, "Se": 59, "Sn": 5}, "density_g_per_cm3": 4.834, "youngs_modulus_gpa": 16.838, "mean_coordination": 2.62, "mean_bond_length_angstrom": 2.506, "formation_energy_ev_per_atom": -0.204, "static_dielectric_constant": 20.68, "refractive_index": 2.986, "tauc_gap_ev": 1.399, "bulk_modulus_gpa": 17.595, "shear_modulus_gpa": 6.28, "electronic_dielectric_constant": 8.474, "hse06_gap_between_levels_at_gamma_ev": 1.299, "failures": [], "structure_from_the_learned_potential": {"cubic_cell_side_angstrom": 14.233, "positions_angstrom": {"Ge": [[4.218, 1.603, 9.146], [11.148, 2.313, 0.8], [2.771, 8.019, 2.545], [11.426, 2.145, 7.254], [6.122, 12.835, 2.701], [12.917, 12.992, 1.618], [12.667, 14.164, 12.673], [10.1, 8.501, 4.254], [13.627, 8.661, 8.874], [3.7, 1.191, 13.241], [7.968, 1.669, 8.27], [8.953, 4.422, 0.842], [7.71, 6.361, 12.57], [12.484, 1.347, 3.951], [10.08, 8.949, 7.745], [0.856, 1.801, 7.127], [3.842, 4.904, 3.866], [13.372, 11.35, 10.599], [3.0, 8.587, 9.503], [2.051, 11.859, 13.111], [5.805, 12.244, 13.305], [14.226, 12.959, 5.932]], "Sb": [[12.626, 6.364, 2.32], [0.861, 5.484, 5.183], [1.408, 5.396, 14.222], [11.126, 13.757, 7.624], [10.771, 3.238, 11.224], [6.52, 7.5, 5.151], [8.128, 5.162, 4.408], [2.55, 11.677, 3.185], [9.047, 13.798, 9.594], [10.558, 7.662, 11.095], [4.436, 5.363, 11.612], [8.9, 13.152, 5.772], [8.792, 11.176, 0.916], [6.428, 8.575, 9.366]], "Se": [[12.657, 1.554, 10.664], [9.313, 7.768, 13.532], [11.541, 13.478, 3.655], [8.491, 6.134, 10.342], [8.017, 11.698, 12.667], [4.531, 6.441, 2.224], [0.513, 7.565, 3.579], [0.03, 10.981, 2.815], [5.949, 12.069, 4.913], [4.918, 13.669, 8.639], [13.467, 3.416, 7.685], [0.532, 13.994, 8.223], [8.003, 7.571, 7.393], [11.449, 8.663, 2.308], [6.154, 3.022, 9.189], [9.589, 9.899, 9.826], [7.525, 4.05, 13.228], [11.451, 12.363, 11.408], [2.645, 8.868, 0.409], [9.722, 3.434, 8.392], [13.245, 10.931, 8.239], [3.434, 9.468, 4.248], [12.28, 5.206, 10.69], [0.962, 12.796, 11.106], [11.337, 11.406, 0.552], [13.71, 9.055, 11.263], [10.772, 10.203, 5.857], [7.894, 12.138, 7.95], [11.145, 4.534, 14.125], [8.271, 13.502, 2.004], [2.026, 6.303, 11.8], [5.583, 7.362, 12.821], [5.345, 11.172, 1.171], [4.541, 0.343, 2.68], [0.521, 1.019, 4.808], [2.207, 13.969, 0.084], [4.158, 11.359, 11.87], [5.95, 0.404, 13.128], [2.96, 2.844, 7.466], [1.764, 3.906, 3.301], [5.613, 3.467, 4.18], [3.275, 6.079, 5.852], [11.059, 2.867, 5.021], [4.625, 9.731, 7.87], [2.421, 12.484, 5.714], [13.488, 7.034, 14.193], [1.259, 7.662, 7.905], [13.251, 2.208, 1.888], [7.869, 9.155, 3.722], [2.822, 1.814, 11.07], [7.67, 1.271, 5.903], [11.762, 7.292, 8.18], [8.166, 6.256, 2.045], [10.446, 6.382, 5.163], [4.623, 6.567, 9.184], [9.311, 2.596, 2.294], [10.413, 0.702, 13.533], [3.834, 3.235, 0.202], [0.242, 3.28, 13.406]], "Sn": [[0.186, 9.926, 0.182], [6.024, 2.318, 1.56], [4.857, 0.277, 5.585], [0.379, 3.754, 10.76], [2.727, 12.047, 8.691]]}}, "structure_relaxed_by_dft": {"cubic_cell_side_angstrom": 14.324, "positions_angstrom": {"Ge": [[4.256, 1.536, 9.208], [11.208, 2.458, 0.767], [2.646, 8.048, 2.625], [11.531, 2.13, 7.263], [6.163, 12.889, 2.793], [12.891, 13.123, 1.657], [12.791, 0.031, 12.734], [10.564, 8.83, 4.34], [13.667, 8.745, 8.952], [3.722, 1.102, 13.315], [8.026, 1.609, 8.221], [9.006, 4.645, 0.873], [7.737, 6.492, 12.664], [12.613, 1.466, 3.923], [9.938, 9.136, 7.477], [0.916, 1.706, 7.104], [3.868, 4.943, 3.866], [13.571, 11.495, 10.651], [2.996, 8.625, 9.569], [1.966, 11.871, 13.182], [5.782, 12.185, 13.486], [0.046, 12.939, 5.768]], "Sb": [[12.63, 6.397, 2.282], [0.94, 5.63, 5.407], [1.322, 5.212, 0.034], [11.272, 13.813, 7.64], [10.851, 3.29, 11.174], [6.688, 7.67, 5.16], [8.441, 5.46, 4.445], [2.529, 11.579, 3.097], [9.12, 13.813, 9.527], [10.528, 7.841, 11.008], [4.409, 5.473, 11.83], [9.087, 13.135, 5.757], [8.779, 11.184, 1.031], [6.451, 8.31, 9.363]], "Se": [[12.741, 1.547, 10.649], [9.362, 7.875, 13.576], [11.522, 13.755, 3.648], [8.587, 6.032, 10.482], [7.984, 11.635, 12.853], [4.253, 6.411, 2.045], [0.397, 7.573, 3.642], [14.241, 11.186, 2.991], [6.009, 12.09, 5.001], [4.865, 13.653, 8.771], [13.633, 3.311, 7.773], [0.54, 13.97, 8.144], [7.641, 6.98, 7.459], [11.548, 8.739, 2.133], [6.207, 2.946, 9.152], [9.399, 9.873, 9.878], [7.415, 4.238, 13.499], [11.629, 12.458, 11.484], [2.516, 9.273, 0.662], [9.779, 3.405, 8.374], [13.506, 11.042, 8.299], [3.251, 9.434, 4.406], [12.346, 5.201, 10.52], [1.096, 12.936, 11.124], [11.277, 11.658, 0.465], [13.847, 9.209, 11.339], [11.615, 10.393, 5.727], [7.996, 12.138, 7.91], [11.159, 4.672, 14.132], [8.288, 13.574, 2.035], [2.004, 6.373, 12.095], [5.631, 7.564, 12.818], [5.438, 11.164, 1.314], [4.574, 0.308, 2.802], [0.549, 0.991, 4.771], [2.234, 13.959, 0.077], [4.133, 11.23, 12.104], [5.947, 0.248, 13.233], [3.016, 2.756, 7.461], [1.746, 3.918, 3.579], [5.732, 3.608, 4.084], [3.426, 6.205, 5.841], [11.297, 3.027, 5.061], [4.681, 9.621, 7.907], [2.499, 12.549, 5.608], [13.679, 7.067, 14.308], [1.215, 7.64, 8.073], [13.34, 2.335, 1.841], [8.271, 9.566, 4.328], [2.902, 1.94, 11.145], [7.801, 1.18, 5.851], [11.786, 7.525, 8.223], [8.366, 6.542, 2.091], [10.751, 6.599, 5.152], [4.406, 6.465, 9.368], [9.387, 2.79, 2.298], [10.523, 0.793, 13.616], [3.768, 3.072, 0.304], [0.051, 3.234, 13.36]], "Sn": [[14.253, 9.97, 0.408], [6.054, 2.261, 1.594], [4.91, 0.191, 5.661], [0.313, 3.747, 10.737], [2.65, 12.022, 8.713]]}}, "run_times": ["melt and quench on a learned NEP in LAMMPS, and an anneal on PET-MAD-S 1.6, 6 runs (100 atoms): 1,146 to 1,485 s each on 4 vCPUs (AMD EPYC).", "r²SCAN+rVV10 relaxation in VASP, 6 runs (100 atoms): 583 to 2,507 s each on 16 vCPUs (AMD EPYC, Intel Xeon).", "r²SCAN response to a field in VASP, 4 runs (100 atoms): 938 to 5,186 s each on 16 vCPUs (AMD EPYC, Intel Xeon).", "r²SCAN+rVV10 force constants in VASP, 3 runs (100 atoms): 486 to 627 s each on 16 vCPUs (AMD EPYC, Intel Xeon).", "r²SCAN+rVV10 elastic constants in VASP, 6 runs (100 atoms): 813 to 1,473 s each on 16 vCPUs (AMD EPYC, Intel Xeon).", "HSE06 levels in VASP, 4 runs (100 atoms): 172 to 303 s each on 16 vCPUs (AMD EPYC).", "r²SCAN optical spectrum in VASP, 4 runs (100 atoms): 363 to 506 s each on 16 vCPUs (AMD EPYC, Intel Xeon).", "r²SCAN+rVV10 force constants in VASP, with no result: 287 s on 16 vCPUs (AMD EPYC)."]}